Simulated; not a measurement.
{"formula": "Sr3CaSb2", "space_group": "Immm", "property": "electric field gradients and quadrupole couplings", "method": {"name": "r²SCAN+rVV10", "program": "dft", "known_error": "In our tests on 74 crystals, 83 quadrupole couplings of various elements lay typically 10% from the measured ones, and within 25% four times in five, though small ones can be far off."}, "notes": ["The gradients are for atoms at rest. Vzz is the tensor's principal value of largest size. A coupling is the size of eQVzz/h, for the isotope's tabulated quadrupole moment Q (Stone, IAEA, INDC(NDS)-0833, 2021). A site's number counts its element's sites in the structure's order.", "Spin–orbit coupling is left out, which can move the gradients at and beside Sb. In our tests it moved some heavy elements' by next to nothing, and Bi's in Bi₂Se₃ by over half."], "caution": "Some of these results are doubtful; see the notes after them.", "values": {"sites": {"Sr1": {"Vzz_1e21_V_per_m2": -1.61, "asymmetry": 0.76, "isotope": "87Sr", "quadrupole_coupling_size_MHz": 11.9, "highest_NQR_line_MHz": 1.88}, "Sr2": {"Vzz_1e21_V_per_m2": -2.38, "asymmetry": 0.03, "isotope": "87Sr", "quadrupole_coupling_size_MHz": 17.5, "highest_NQR_line_MHz": 2.92}, "Ca": {"Vzz_1e21_V_per_m2": 0.75, "asymmetry": 0.64, "isotope": "43Ca", "quadrupole_coupling_size_MHz": 0.741, "highest_NQR_line_MHz": 0.152}, "Sb": {"Vzz_1e21_V_per_m2": 3.53, "asymmetry": 0.53, "Vzz_axis": "along a", "isotope": "121Sb", "quadrupole_coupling_size_MHz": 46.4, "highest_NQR_line_MHz": 13.3}}}, "structure": {"cell": {"a": 4.932, "b": 4.966, "c": 17.505}, "sites": [["Sr", "2a", 0, 0, 0], ["Sr", "4j", 0.5, 0, 0.1761], ["Ca", "2c", 0.5, 0.5, 0], ["Sb", "4j", 0.5, 0, 0.3668]], "relaxed_in": "r²SCAN+rVV10", "starting_structure": "a calculated one from the Alexandria database"}, "ground_state": {"method": "r²SCAN+rVV10", "program": "dft", "energy_above_hull_meV_per_atom": 26, "magnetic_order": "none"}, "notes_on_the_results": {"notes": ["By Löwdin's projections, Sb's p orbital along the axis of Vzz holds 1.35 electrons, and the two across it 1.37 each on average. These counts move charge from anions to cations, so they compare only between sites with like neighbours, and to about 0.03 electron. In our tests an imbalance of under 0.2 electron followed the gradient poorly.", "At Sr1, Sr2 and Ca, a coarser mesh of k-points may change the gradient by up to a quarter, or by 0.04 × 10²¹ V/m² where it is small."]}, "run_times": {"this_property": ["r²SCAN+rVV10 single point with electric field gradients, 2 runs (6 atoms): 11 s (972 k-points) and 15 s (1,944 k-points) on 16 vCPUs (AMD EPYC).", "r²SCAN+rVV10 single point (6 atoms, 392 k-points): 27 s on 4 vCPUs (AMD EPYC).", "Together these used 8.7 vCPU-minutes."]}}